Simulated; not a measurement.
{"formula": "InTe5", "space_group": "Cm", "property": "electron–phonon coupling and superconductivity", "method": {"name": "An attempt at harmonic phonons and their coupling to the electrons by linear response in r²SCAN, without spin–orbit coupling", "program": "dft", "known_error": "In our tests, several metals that have been made had an imaginary phonon in PBEsol, and of the 48 that didn't, three had one in r²SCAN."}, "notes": ["The run wasn't on the structure given, but on the one to which it relaxes again in r²SCAN without dispersion forces."], "caution": "The crystal's structure or ground state is in some doubt; see the notes after the results.", "structure": {"cell": {"a": 7.647, "b": 4.276, "c": 11.481, "beta": 90.99}, "sites": [["In", "2a", 0, 0, 0], ["Te", "2a", 0.0675, 0, 0.4991], ["Te", "2a", 0.321, 0, 0.8567], ["Te", "2a", 0.3676, 0, 0.3366], ["Te", "2a", 0.6576, 0, 0.1462], ["Te", "2a", 0.7024, 0, 0.6615]], "relaxed_in": "r²SCAN+rVV10", "starting_structure": "a calculated one from the Alexandria database"}, "values": {"electron_phonon_coupling_lambda": null, "superconducting_temperature_K": null}, "ground_state": {"method": "r²SCAN+rVV10", "program": "dft", "energy_above_hull_meV_per_atom": 97, "magnetic_order": "none"}, "notes_on_the_results": {"notes": ["No value is given. Its phonons are real at the calculated wavevectors but come out imaginary between them, as they do in a crystal that is nearly unstable, or on a mesh that is too coarse. One such is 2.5i meV, at q = (0.25, 0, 0.12) in the reciprocal axes of the cell that is given, which may be a real instability or the interpolation's fault.", "The remaining notes are on the crystal's structure and ground state.", "The crystal's relaxation moved far from the starting structure."]}, "run_times": {"this_property": ["r²SCAN single point (6 atoms, 48 k-points): 15 s on 4 vCPUs (Intel Xeon).", "r²SCAN relaxation, 2 runs (6 atoms): 4.6 min (540 k-points, 14 steps) and 8.2 min (225 k-points, 21 steps) on 16 vCPUs (Intel Xeon).", "r²SCAN DFPT electron–phonon coupling with its ground state, Boltzmann resistivity and Eliashberg equations, stopped early after an imaginary phonon, 2 runs (6 atoms, 243 k-points, 9-point q-mesh): 62 to 75 min each on 60 vCPUs (Intel Xeon).", "Together these used 141 vCPU-hours."]}}